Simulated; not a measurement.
{"formula": "AgPS3", "space_group": "C2/m", "property": "effective masses", "method": {"name": "r²SCAN without spin–orbit coupling or phonons, as the bare bands' conductivity masses, averaged over each edge's carriers at 300 K", "program": "The DFT code and BoltzTraP2 26.3.1", "known_error": "In our tests against HSE06 with spin–orbit coupling, r²SCAN's mean masses were 8% off for the electrons of 12 semiconductors and 13% off for the holes of nine, which were mostly too light."}, "notes": ["A carrier's mass is the harmonic mean over directions.", "The distance to the next band is the least at one k-point, among the states within 0.1 eV of the edge.", "Coordinates of k are in the reciprocal axes of the conventional cell.", "The remaining notes are on the crystal's structure and ground state.", "r²SCAN puts Cu's and Ag's filled d levels too high, so such a compound's gap is typically 0.6 to 1.1 eV too narrow, and can close."], "structure": {"cell": {"a": 11.251, "b": 7.016, "c": 7.069, "beta": 127.06}, "sites": [["Ag", "4g", 0, 0.2297, 0], ["P", "4i", 0.1524, 0, 0.7161], ["S", "4h", 0, 0.2216, 0.5], ["S", "4i", 0.2, 0, 1.0396], ["S", "4i", 0.3228, 0, 0.6987]], "relaxed_in": "r²SCAN", "starting_structure": "a calculated one from the Alexandria database"}, "values": {"electron_mass_mₑ": 1.4, "electron_masses_by_direction_mₑ": {"at 19° from [101]": 1.1, "along b": 1.1, "at 12° from [10−1]": 2.9}, "electron_density_of_states_mass_mₑ": 1.6, "effective_density_of_conduction_states_at_300_K_per_cm3": 4.9e+19, "conduction_bottom_at": "zone-boundary point k = (1, 0, −0.5)", "distance_to_the_next_conduction_band_eV": 0.77, "hole_mass_mₑ": 2.1, "hole_masses_by_direction_mₑ": {"at 10° from a": 1.1, "at 10° from the normal to the ab plane": 3.1, "along b": 4.2}, "hole_density_of_states_mass_mₑ": 6.1, "effective_density_of_valence_states_at_300_K_per_cm3": 3.8e+20, "valence_top_at": "near k = (0.03, 0.22, −0.24)", "distance_to_the_next_valence_band_eV": 0.07}, "ground_state": {"method": "r²SCAN", "program": "dft", "energy_above_hull_meV_per_atom": 6, "magnetic_order": "none"}, "run_times": {"this_property": ["r²SCAN single point with band energies, 2 runs (10 atoms, 48 k-points): 8 s (bands at 1 k-point) and 17 s (bands at 76 k-points) on 4 vCPUs (Intel Xeon).", "r²SCAN single point with band energies, 4 runs (10 atoms, 48 k-points): from 8 s (bands at 260 k-points) to 10 s (bands at 283 k-points) on 16 vCPUs (AMD EPYC), summing to 36 s.", "BoltzTraP2, band interpolation and Boltzmann transport (10 atoms, 3 bands, 579 irreducible k-points): 8 s on 4 vCPUs (AMD EPYC).", "Together these used 12 vCPU-minutes."]}}